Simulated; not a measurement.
{"formula": "Nb4FeSi", "space_group": "P4/mcc", "property": "surface energy and work function", "of": {"face": "(0 0 1)", "terminations": ["FeSi, with 4 Nb at 1.25 Å beneath it as cut", "4 Nb, with FeSi at 1.25 Å beneath it as cut"]}, "method": {"name": "r²SCAN on a slab", "program": "dft", "known_error": "In our r²SCAN tests on four faces of Fe and Ni, work functions were 0.25 to 1.0 eV too low, and Fe's mean surface energy matched measurement; other magnets' are untested."}, "notes": ["The slab was started in the crystal's magnetic order, and no other was tried at the face.", "The surface stress is rough: in our test on one face of a metal, it went from 0.8 to 1.9 N/m with the mesh and the thickness.", "The moments are sizes, for each element's outermost atoms, however deep those lie. Each is within a sphere whose radius is about 0.4 of its atom's shortest bond, so a change in that bond at the face changes the value by that alone.", "The slab's two sides differ, so its energy and stress are their means, and any pair of numbers is in the order of the terminations.", "The slab is bare and stoichiometric. A learned potential (PET-OMat) chose its cut and starting positions, from which r²SCAN relaxed it, with its middle held. A reconstruction may have been missed, and no other thickness was tried.", "The remaining notes are on the crystal's structure and ground state.", "A real form can lie above another if it is made at high pressure or temperature. DFT can also misrank two forms, as r²SCAN puts rutile above anatase, and hcp Co above bcc.", "r²SCAN puts the magnetic metals Cr, Fe and Co too low in energy beside many of their compounds, so one that has been made can seem unstable, most of all where that element is among its competing phases.", "r²SCAN can give a metal moments that are too large, or that the real one lacks, and can choose the wrong order."], "structure": {"cell": {"a": 6.244, "c": 4.981}, "sites": [["Nb", "8m", 0.1557, 0.3354, 0], ["Fe", "2a", 0, 0, 0.25], ["Si", "2c", 0.5, 0.5, 0.25]], "relaxed_in": "r²SCAN", "starting_structure": "a calculated one from the Materials Project", "slab": {"atoms": 72, "thickness_A": 14.9, "surface_cell": {"a": 8.83, "b": 8.83, "gamma": 90.0}}}, "values": {"mean_surface_energy_J_per_m2": 2.55, "work_function_eV": [4.33, 4.11], "mean_tensile_surface_stress_averaged_over_directions_N_per_m": 2.2, "outer_atoms_move_out_from_slab_middle_A": [{"Fe": -0.05, "Si": -0.11}, {"Nb": -0.17}], "moment_within_spheres_of_topmost_atoms_μB": [{"Fe": 2.67}, {"Fe": 0.96}], "their_moment_within_spheres_in_the_crystal_μB": [{"Fe": 1.86}, {"Fe": 1.86}]}, "ground_state": {"method": "r²SCAN", "program": "dft", "energy_above_hull_meV_per_atom": 79, "magnetic_order": "antiferromagnetic"}, "notes_on_the_results": {"notes": ["The cut breaks 30.8 Nb–Nb (2.95 to 3.23 Å), 10.3 Nb–Fe (2.62 Å), 10.3 Nb–Si (2.69 Å), 2.6 Fe–Fe (2.49 Å) and 2.6 Si–Si (2.49 Å) bonds per nm², for the two new faces together.", "Another cut of this face gives 2.51 J/m².", "The remaining notes are on the crystal's structure and ground state.", "Another structure of this formula, one from Alexandria in space group I422, lies 61 meV per atom below the crystal."]}, "run_times": {"this_property": ["The learned potential PET-OMat, first guess at the structure, which DFT may not use (24 atoms): 8 s on 4 vCPUs (AMD EPYC).", "The learned potential PET-OMat, screening and relaxations of candidate slabs, 3 runs (at most 96 atoms): from 43 s (1 face) to 4.4 min (9 faces) on 16 vCPUs (AMD EPYC), summing to 6.1 min.", "r²SCAN relaxation in a fixed cell, 5 runs (spin-polarised, cell with vacuum): from 88 s (48 atoms, 24 k-points, 6 steps) to 32 min (72 atoms, 25 k-points, 9 steps) on 16 vCPUs, summing to 43 min.", "r²SCAN single point, 8 runs (spin-polarised): from 42 s (24 atoms, 686 k-points) to 10 min (72 atoms, 49 k-points, cell with vacuum) on 16 vCPUs (AMD EPYC), summing to 30 min.", "Together these used 21 vCPU-hours.", "These runs were for 5 cuts of its faces together."]}}